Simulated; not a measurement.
{"formula": "HfS2", "space_group": "P-3m1", "property": "point defect", "of": {"defect": "Al on Hf's site"}, "method": {"name": "DD-RSH-CAM supercell at one k-point, with the atoms held where r²SCAN+rVV10 left them after a search in PBEsol, and corrected for its size", "program": "VASP 6.6.1, with our DFT code for the band gap and the permittivities, and pydefect 0.10.1 for the correction", "known_error": "Four deep acceptors' levels were 0.4 to 1.2 eV deeper than measured."}, "notes": ["Charges from +1 to −1 were calculated, in a supercell of 54 atoms whose images lie 10.9 Å apart. There, at one mean-value k-point, away from Γ, VASP relaxed seven defect structures with PBEsol, and then, with r²SCAN+rVV10, the best at each charge that the defect held. A relaxation stops, often at its first step in the second functional, once it is predicted to gain under 4 meV more in the first or 8 meV in the second, and that gain is counted. One that runs out of steps may have up to 50 meV left. The size correction (after Kumagai and Oba) uses a static permittivity of 5 to 36 by axis.", "VASP then ran DD-RSH-CAM on three of the defect's structures and on the perfect cell, with the atoms held. Those are the states that were stable in r²SCAN or might become so, and the hybrid hasn't tested any other charge. The valence-band top is the perfect cell's highest level, moved by r²SCAN's step from its k-point to the true top, and the gap of 2.1 eV is DD-RSH-CAM's by our DFT code. These values leave out spin–orbit coupling, which hardly changes the ground state's gap. DD-RSH-CAM's share of exact exchange falls from 100% at short range to 13% at long range, which is the inverse of the crystal's electronic permittivity, and is half way between at 0.4 Å. Where a band edge is made of d levels whose shell isn't full, DD-RSH-CAM's gap can be far too wide: by 1 to 3 eV in the monoxides from MnO to NiO (Liu et al., 2020, J. Phys.: Condens. Matter 32, 015502). In our tests it is 0.7 eV too wide in TiO₂, whose shell is empty, and in LiCoO₂, whose cobalt has no moment, it is 6.5 eV where HSE06 gives 4.2.", "Only the nearest neighbours are listed, so longer bonds may be left out.", "The remaining notes are on the crystal's structure and ground state.", "A crystal with this formula and space group has been made, but this one began from another, predicted structure, and needn't have the same arrangement of atoms.", "The gap in r²SCAN+rVV10 is typically 20 to 30% too narrow, by our tests."], "caution": "Some of these results are doubtful; see the notes after them.", "values": {"host_band_gap_eV": 2.08, "stable_charges": [1, -1], "further_charges_may_be_stable": true, "transition_levels": [{"charges": "+1/-1", "above_valence_band_eV": 0.38, "below_conduction_band_eV": 1.7}]}, "structure": {"cell": {"a": 3.63, "c": 5.88}, "sites": [["Hf", "1a", 0, 0, 0], ["S", "2d", "1/3", "2/3", 0.2446]], "relaxed_in": "r²SCAN+rVV10", "starting_structure": "a guess, made by putting other elements into another crystal's structure, and relaxing or resizing it with learned potentials"}, "ground_state": {"method": "r²SCAN+rVV10", "program": "our DFT code", "energy_above_hull_meV_per_atom": 0, "magnetic_order": "none"}, "notes_on_the_results": {"notes": ["As the Fermi level rises through the gap, the defect's charge goes from +1 to −1. (+1/−1) lies 0.38 eV above the valence-band top and 1.70 eV below the conduction-band bottom. It takes more than one electron at once (negative U), and there the charge 0 lies 0.14 eV higher.", "Counting from the valence-band top, the study from r²SCAN+rVV10's energies, in HSE06's gap of 1.9 eV, has (0/−1) at 0.19 eV. That puts (0/−1) 1.67 eV below HSE06's conduction-band bottom. That study's energy at a charge of 0 isn't plain r²SCAN's, whose self-interaction tends to spread a carrier. The trapped hole's energy is taken from its orbital, as calculated in the same structure without that carrier.", "At a charge of −1, it has 6 S at 2.46 Å, where Hf had 6 S at 2.54 Å. At a charge of +1, it has 6 S at 2.29 to 2.51 Å, where Hf had 6 S at 2.54 Å, and lies 0.5 Å off the site.", "No starting structure put a second hole into the first one's distortion, so a state with two may lie lower than any here, which would deepen its level or add one.", "The remaining notes are on the crystal's structure and ground state.", "The crystal's relaxation began in space group P-3m1 with 9 atoms in the primitive cell, and ended within 0.03 Å of a smaller cell in that group.", "Only estimates put some other structures of this formula higher, so one may still be lower. They rest on stored DFT results in our DFT code's r²SCAN, shifted by a fit to the scale of our DFT code's r²SCAN+rVV10. Only the shift depends on structures that a learned potential relaxed."]}, "run_times": {"this_property": ["Our DFT code, r²SCAN DFPT permittivity and Born charges with their ground state (3 atoms, 288 k-points, further k-points of its own for the field's response): 17 s on 4 vCPUs (AMD EPYC).", "Our DFT code, RPA@r²SCAN dielectric matrix at one q-point with its ground state (3 atoms, 9 k-points, 602 empty bands, 150 eV screening cutoff): 5 s on 4 vCPUs (AMD EPYC).", "Our DFT code, DD-RSH-CAM single point (3 atoms, 288 k-points): 20 s on 16 vCPUs (AMD EPYC).", "Our DFT code, DD-RSH-CAM's screened stand-in single point with band energies (3 atoms, 288 k-points, bands at 5 k-points): 48 s on 16 vCPUs (AMD EPYC).", "Our DFT code, r²SCAN single point, 2 runs (3 atoms): 4 s (196 k-points) and 5 s (700 k-points) on 4 vCPUs (AMD EPYC).", "Our DFT code, r²SCAN single point with band energies, 3 runs (3 atoms): from 6 s (196 k-points, bands at 119 k-points) to 6 s (320 k-points, bands at 4 k-points) on 4 vCPUs (AMD EPYC), summing to 18 s.", "Our DFT code, HSE06 single point with band energies (3 atoms, 288 k-points, bands at 4 k-points): 49 s on 16 vCPUs (Intel Xeon).", "Our DFT code, r²SCAN DFPT Γ-point phonons, permittivity and Born charges with their ground state (3 atoms, 288 k-points, further k-points of its own for the field's response): 27 s on 4 vCPUs (AMD EPYC).", "pydefect, finite-size charge corrections, 12 runs: 2 to 5 s each on 4 vCPUs, summing to 36 s.", "Its runs, timed or not, include those on the perfect crystal, and the semilocal search for the defect's structures."]}}